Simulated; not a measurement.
{"formula": "C7H12CuN5S3", "space_group": "P2_1/m", "property": "Bader charges", "method": {"name": "r²SCAN+rVV10, with Bader's analysis of the density", "program": "our DFT code", "known_error": "In our tests on over 100 crystals, our DFT code's and VASP's mean charges of an element differed by 0.01 e in the median, and by about 0.3 e at most, in perchlorates, where our DFT code's match a calculation with all the electrons."}, "notes": ["Sites are numbered by element in the order of the structure's list, and are given only where an element's atoms differ by 0.05 e or more.", "A Bader charge is not an oxidation state: in a salt it's usually smaller, and in an alloy it also counts how the atoms share the space.", "Our own script averages the atoms' charges, and gives any maximum of the density on a bond between two like atoms of a non-metal or metalloid to those atoms.", "The remaining notes are on the crystal's structure and ground state.", "r²SCAN+rVV10 puts Cu's and Ag's filled d levels too high, so such a compound's gap is typically 0.6 to 1.1 eV too narrow, and can close."], "structure": {"cell": {"a": 5.918, "b": 14.506, "c": 6.945, "beta": 101.44}, "sites": [["Cu", "2e", 0.1602, 0.25, 0.2601], ["C", "2e", 0.6909, 0.25, 0.005], ["C", "4f", 0.0204, 0.1128, 0.7411], ["C", "4f", 0.1412, 0.0336, 0.2771], ["C", "4f", 0.2126, 0.0402, 0.7943], ["N", "2e", 0.8361, 0.25, 0.1504], ["N", "4f", 0.0821, 0.5451, 0.8004], ["N", "4f", 0.1847, 0.5553, 0.317], ["H", "4f", 0.0059, 0.1562, 0.8666], ["H", "4f", 0.0456, 0.1569, 0.6197], ["H", "4f", 0.1535, 0.609, 0.8122], ["H", "4f", 0.3246, 0.0545, 0.9356], ["H", "4f", 0.3172, 0.0352, 0.6819], ["H", "4f", 0.3435, 0.5806, 0.3733], ["S", "2e", 0.5021, 0.25, 0.8033], ["S", "4f", 0.3452, 0.119, 0.3185]], "relaxed_in": "r²SCAN+rVV10", "starting_structure": "a measured one from the Crystallography Open Database"}, "values": {"mean_charges_e": {"Cu": 0.57, "C": 0.53, "N": -1.32, "H": 0.2, "S": -0.01}, "charges_of_unlike_sites_e": {"C1": 0.45, "C2": 0.35, "C3": 0.92, "C4": 0.35, "N1": -1.48, "N2": -1.28, "N3": -1.28, "H1": 0.06, "H2": 0.05, "H3": 0.49, "H4": 0.06, "H5": 0.04, "H6": 0.48, "S1": 0.23, "S2": -0.13}, "mean_basin_volumes_Å3": {"Cu": 16.7, "C": 8.0, "N": 14.5, "H": 4.9, "S": 28.1}}, "ground_state": {"method": "r²SCAN+rVV10", "program": "our DFT code", "energy_above_hull_meV_per_atom": 140, "magnetic_order": "none"}, "run_times": {"this_property": ["Our DFT code, r²SCAN+rVV10 single point with Bader charges (56 atoms, 80 k-points): 44 s on 16 vCPUs (AMD EPYC)."]}}